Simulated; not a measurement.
{"material": "amorphous BaSiO₃ on GaN", "family": "amorphous insulators on GaN and silicon carbide", "design": {"channel": "GaN", "host": "Ba", "guest": "Si", "share": 0.5, "nitrogen": 0}, "what": "one periodic stack of amorphous BaSiO₃ and GaN(0001), with two interfaces", "formula": "Ba22Ga120H18N120O75Si22", "method": "Quenched from the melt with the learned potential PET-MAD, and partly relaxed in r²SCAN with the channel's inner planes held. The barriers use this stack's line-up, HSE06 edges for the channel, and dielectric-dependent PBE0 edges for the vibrating glass. The channel is two mirrored halves, whose backs are capped with hydrogen and face each other across a gap.", "check_against_measurements": {"summary": "Barriers for holes were compared with 18 photoemission values from three groups, mostly of simple oxides on GaN. A change of insulator within one group's values was 0.63 eV off, against 1.03 eV for predicting no change, but among the metal oxides alone it was hardly better than predicting no change. Barriers for electrons failed the same check (1.6 eV off, no better than no change), and oxynitrides, the interface's own dipole and the other properties are unchecked.", "properties": {"barrier for holes": {"bar": "missed, with an error in a change of 0.63 eV, where 0.5 was allowed and predicting no change gives 1.03", "least_change_taken_as_resolved": "0.65 eV"}}, "failed": {"barrier for electrons": "an error in a change of 1.63 eV, against a bar of 0.50 and 1.60 for predicting no change"}}, "known_limit": "Against 12 measured cases on GaN and SiC, ten of this method's conduction edges were within about 0.8 eV, as often high as low. MgO's was about 3 eV too low, and that of an oxide of Al and Ti 1.5 eV too high. So a change in the barrier for electrons between insulators was no better than predicting none.", "caveats": ["By our own rule, a cell is partly crystallised if its cations' strongest Bragg peak is over half a perfect crystal's. Glassy ones have 0.15 to 0.4 of it, and some lie between.", "The hybrid's gaps of these glasses can miss those of real films by about 2 eV either way. Silica's is 9.9 eV against a measured 8.9 (Afanas'ev and Stesmans, 2000), and MgO's barriers on GaN are 2.3 eV for holes and 0.1 for electrons, against a measured 1.2 and 2.8 (Supardan and colleagues, 2019)."], "against_photoemission": "This very pair wasn't compared. In the check's SiO₂ on GaN, the barrier for holes is within 0.1 eV of the median of 2 series of measurements (whose values span 1.2 eV). This design may miss by another amount.", "quench_ps": 13.8, "partly_crystallised": false, "strongest_bragg_peak_of_the_cations": 0.249, "barriers_ev": {"electrons": 2.376, "holes": 1.375}, "r2scan_gap_at_one_k_point_ev": 1.738, "largest_force_left_ev_angstrom": 0.174, "structure_from_learned_potential": {"lattice_angstrom": [[9.567, 5.524, 0.0], [-9.567, 5.524, 0.0], [0.0, 0.0, 50.069]], "sites_fractional": [["Ga", 0.003, 0.4978, 0.559], ["Ga", 0.1675, 0.8328, 0.5589], ["Ga", 0.0, 0.0042, 0.5597], ["Ga", 0.1718, 0.3343, 0.559], ["Ga", 0.336, 0.6674, 0.5595], ["Ga", 0.3356, 0.1666, 0.5614], ["Ga", 0.5022, 0.5009, 0.5599], ["Ga", 0.6676, 0.8347, 0.5587], ["Ga", 0.5001, 0.9988, 0.56], ["Ga", 0.6671, 0.3314, 0.5602], ["Ga", 0.8368, 0.6638, 0.5599], ["Ga", 0.8304, 0.164, 0.5618], ["N", 0.1679, 0.6655, 0.5473], ["N", 0.3346, 0.0003, 0.5477], ["N", 0.1707, 0.1671, 0.5475], ["N", 0.3367, 0.5012, 0.5462], ["N", 0.4999, 0.8325, 0.5466], ["N", 0.5016, 0.3336, 0.5482], ["N", 0.6711, 0.6674, 0.5483], ["N", 0.8337, 0.002, 0.5468], ["N", 0.667, 0.1666, 0.5475], ["N", 0.8352, 0.4982, 0.5467], ["N", 0.9996, 0.8348, 0.5482], ["N", 0.9998, 0.3282, 0.5483], ["Ga", 0.167, 0.6663, 0.5082], ["Ga", 0.3341, 0.0006, 0.5086], ["Ga", 0.1677, 0.1668, 0.5085], ["Ga", 0.3339, 0.5004, 0.508], ["Ga", 0.4997, 0.8332, 0.5081], ["Ga", 0.5002, 0.3332, 0.5088], ["Ga", 0.6671, 0.6666, 0.5086], ["Ga", 0.8334, 0.0009, 0.5083], ["Ga", 0.6671, 0.1667, 0.5086], ["Ga", 0.8332, 0.4995, 0.5082], ["Ga", 0.9996, 0.8336, 0.5086], ["Ga", 0.9993, 0.3317, 0.5088], ["N", 0.0, 0.5, 0.4957], ["N", 0.1667, 0.8333, 0.4957], ["N", 0.0, 0.0, 0.4957], ["N", 0.1667, 0.3333, 0.4957], ["N", 0.3333, 0.6667, 0.4957], ["N", 0.3333, 0.1667, 0.4957], ["N", 0.5, 0.5, 0.4957], ["N", 0.6667, 0.8333, 0.4957], ["N", 0.5, 0.0, 0.4957], ["N", 0.6667, 0.3333, 0.4957], ["N", 0.8333, 0.6667, 0.4957], ["N", 0.8333, 0.1667, 0.4957], ["Ga", 0.0, 0.5, 0.4566], ["Ga", 0.1667, 0.8333, 0.4566], ["Ga", 0.0, 0.0, 0.4566], ["Ga", 0.1667, 0.3333, 0.4566], ["Ga", 0.3333, 0.6667, 0.4566], ["Ga", 0.3333, 0.1667, 0.4566], ["Ga", 0.5, 0.5, 0.4566], ["Ga", 0.6667, 0.8333, 0.4566], ["Ga", 0.5, 0.0, 0.4566], ["Ga", 0.6667, 0.3333, 0.4566], ["Ga", 0.8333, 0.6667, 0.4566], ["Ga", 0.8333, 0.1667, 0.4566], ["N", 0.1667, 0.6667, 0.4438], ["N", 0.3333, 1.0, 0.4438], ["N", 0.1667, 0.1667, 0.4438], ["N", 0.3333, 0.5, 0.4438], ["N", 0.5, 0.8333, 0.4438], ["N", 0.5, 0.3333, 0.4438], ["N", 0.6667, 0.6667, 0.4438], ["N", 0.8333, 1.0, 0.4438], ["N", 0.6667, 0.1667, 0.4438], ["N", 0.8333, 0.5, 0.4438], ["N", 0.0, 0.8333, 0.4438], ["N", 1.0, 0.3333, 0.4438], ["Ga", 0.1667, 0.6667, 0.4048], ["Ga", 0.3333, 1.0, 0.4048], ["Ga", 0.1667, 0.1667, 0.4048], ["Ga", 0.3333, 0.5, 0.4048], ["Ga", 0.5, 0.8333, 0.4048], ["Ga", 0.5, 0.3333, 0.4048], ["Ga", 0.6667, 0.6667, 0.4048], ["Ga", 0.8333, 1.0, 0.4048], ["Ga", 0.6667, 0.1667, 0.4048], ["Ga", 0.8333, 0.5, 0.4048], ["Ga", 0.0, 0.8333, 0.4048], ["Ga", 1.0, 0.3333, 0.4048], ["N", 0.0, 0.5, 0.392], ["N", 0.1667, 0.8333, 0.392], ["N", 0.0, 0.0, 0.392], ["N", 0.1667, 0.3333, 0.392], ["N", 0.3333, 0.6667, 0.392], ["N", 0.3333, 0.1667, 0.392], ["N", 0.5, 0.5, 0.392], ["N", 0.6667, 0.8333, 0.392], ["N", 0.5, 0.0, 0.392], ["N", 0.6667, 0.3333, 0.392], ["N", 0.8333, 0.6667, 0.392], ["N", 0.8333, 0.1667, 0.392], ["Ga", 0.0, 0.5, 0.3529], ["Ga", 0.1667, 0.8333, 0.3529], ["Ga", 0.0, 0.0, 0.3529], ["Ga", 0.1667, 0.3333, 0.3529], ["Ga", 0.3333, 0.6667, 0.3529], ["Ga", 0.3333, 0.1667, 0.3529], ["Ga", 0.5, 0.5, 0.3529], ["Ga", 0.6667, 0.8333, 0.3529], ["Ga", 0.5, 0.0, 0.3529], ["Ga", 0.6667, 0.3333, 0.3529], ["Ga", 0.8333, 0.6667, 0.3529], ["Ga", 0.8333, 0.1667, 0.3529], ["N", 0.1667, 0.6667, 0.3401], ["N", 0.3333, 1.0, 0.3401], ["N", 0.1667, 0.1667, 0.3401], ["N", 0.3333, 0.5, 0.3401], ["N", 0.5, 0.8333, 0.3401], ["N", 0.5, 0.3333, 0.3401], ["N", 0.6667, 0.6667, 0.3401], ["N", 0.8333, 1.0, 0.3401], ["N", 0.6667, 0.1667, 0.3401], ["N", 0.8333, 0.5, 0.3401], ["N", 0.0, 0.8333, 0.3401], ["N", 1.0, 0.3333, 0.3401], ["H", 0.3333, 1.0, 0.3197], ["H", 0.1667, 0.1667, 0.3197], ["H", 0.3333, 0.5, 0.3197], ["H", 0.5, 0.8333, 0.3197], ["H", 0.6667, 0.6667, 0.3197], ["H", 0.6667, 0.1667, 0.3197], ["H", 0.8333, 0.5, 0.3197], ["H", 0.0, 0.8333, 0.3197], ["H", 1.0, 0.3333, 0.3197], ["Ga", 0.0014, 0.5032, 0.9988], ["Ga", 0.1674, 0.8323, 0.0009], ["Ga", 0.0023, 0.9987, 0.0006], ["Ga", 0.1682, 0.3324, 0.0005], ["Ga", 0.3362, 0.6678, 0.9999], ["Ga", 0.3354, 0.1668, 0.0018], ["Ga", 0.5027, 0.4968, 0.9983], ["Ga", 0.6674, 0.8328, 0.9995], ["Ga", 0.5011, 0.9974, 0.9995], ["Ga", 0.6683, 0.3319, 0.0003], ["Ga", 0.8347, 0.6666, 0.999], ["Ga", 0.8375, 0.1656, 0.0015], ["N", 0.1692, 0.6655, 0.0127], ["N", 0.3354, 0.9987, 0.0125], ["N", 0.1686, 0.1665, 0.0134], ["N", 0.3365, 0.4998, 0.0114], ["N", 0.5011, 0.8327, 0.0134], ["N", 0.5028, 0.3332, 0.0137], ["N", 0.6672, 0.665, 0.0114], ["N", 0.8343, 0.9969, 0.0131], ["N", 0.6684, 0.1644, 0.0121], ["N", 0.8337, 0.4987, 0.0123], ["N", 0.0004, 0.833, 0.0132], ["N", 0.0024, 0.3375, 0.0127], ["Ga", 0.167, 0.6661, 0.0517], ["Ga", 0.3338, 0.9995, 0.0518], ["Ga", 0.1668, 0.1666, 0.0522], ["Ga", 0.3344, 0.5002, 0.0512], ["Ga", 0.5003, 0.8333, 0.0519], ["Ga", 0.5008, 0.334, 0.0521], ["Ga", 0.6669, 0.6663, 0.051], ["Ga", 0.8332, 0.9989, 0.052], ["Ga", 0.6665, 0.1662, 0.0516], ["Ga", 0.8337, 0.5, 0.0515], ["Ga", 0.9997, 0.8333, 0.0519], ["Ga", 0.0006, 0.3348, 0.0517], ["N", 0.0, 0.5, 0.0647], ["N", 0.1667, 0.8333, 0.0647], ["N", 0.0, 0.0, 0.0647], ["N", 0.1667, 0.3333, 0.0647], ["N", 0.3333, 0.6667, 0.0647], ["N", 0.3333, 0.1667, 0.0647], ["N", 0.5, 0.5, 0.0647], ["N", 0.6667, 0.8333, 0.0647], ["N", 0.5, 0.0, 0.0647], ["N", 0.6667, 0.3333, 0.0647], ["N", 0.8333, 0.6667, 0.0647], ["N", 0.8333, 0.1667, 0.0647], ["Ga", 0.0, 0.5, 0.1037], ["Ga", 0.1667, 0.8333, 0.1037], ["Ga", 0.0, 0.0, 0.1037], ["Ga", 0.1667, 0.3333, 0.1037], ["Ga", 0.3333, 0.6667, 0.1037], ["Ga", 0.3333, 0.1667, 0.1037], ["Ga", 0.5, 0.5, 0.1037], ["Ga", 0.6667, 0.8333, 0.1037], ["Ga", 0.5, 0.0, 0.1037], ["Ga", 0.6667, 0.3333, 0.1037], ["Ga", 0.8333, 0.6667, 0.1037], ["Ga", 0.8333, 0.1667, 0.1037], ["N", 0.1667, 0.6667, 0.1165], ["N", 0.3333, 1.0, 0.1165], ["N", 0.1667, 0.1667, 0.1165], ["N", 0.3333, 0.5, 0.1165], ["N", 0.5, 0.8333, 0.1165], ["N", 0.5, 0.3333, 0.1165], ["N", 0.6667, 0.6667, 0.1165], ["N", 0.8333, 1.0, 0.1165], ["N", 0.6667, 0.1667, 0.1165], ["N", 0.8333, 0.5, 0.1165], ["N", 0.0, 0.8333, 0.1165], ["N", 1.0, 0.3333, 0.1165], ["Ga", 0.1667, 0.6667, 0.1556], ["Ga", 0.3333, 1.0, 0.1556], ["Ga", 0.1667, 0.1667, 0.1556], ["Ga", 0.3333, 0.5, 0.1556], ["Ga", 0.5, 0.8333, 0.1556], ["Ga", 0.5, 0.3333, 0.1556], ["Ga", 0.6667, 0.6667, 0.1556], ["Ga", 0.8333, 1.0, 0.1556], ["Ga", 0.6667, 0.1667, 0.1556], ["Ga", 0.8333, 0.5, 0.1556], ["Ga", 0.0, 0.8333, 0.1556], ["Ga", 1.0, 0.3333, 0.1556], ["N", 0.0, 0.5, 0.1684], ["N", 0.1667, 0.8333, 0.1684], ["N", 0.0, 0.0, 0.1684], ["N", 0.1667, 0.3333, 0.1684], ["N", 0.3333, 0.6667, 0.1684], ["N", 0.3333, 0.1667, 0.1684], ["N", 0.5, 0.5, 0.1684], ["N", 0.6667, 0.8333, 0.1684], ["N", 0.5, 0.0, 0.1684], ["N", 0.6667, 0.3333, 0.1684], ["N", 0.8333, 0.6667, 0.1684], ["N", 0.8333, 0.1667, 0.1684], ["Ga", 0.0, 0.5, 0.2075], ["Ga", 0.1667, 0.8333, 0.2075], ["Ga", 0.0, 0.0, 0.2075], ["Ga", 0.1667, 0.3333, 0.2075], ["Ga", 0.3333, 0.6667, 0.2075], ["Ga", 0.3333, 0.1667, 0.2075], ["Ga", 0.5, 0.5, 0.2075], ["Ga", 0.6667, 0.8333, 0.2075], ["Ga", 0.5, 0.0, 0.2075], ["Ga", 0.6667, 0.3333, 0.2075], ["Ga", 0.8333, 0.6667, 0.2075], ["Ga", 0.8333, 0.1667, 0.2075], ["N", 0.1667, 0.6667, 0.2203], ["N", 0.3333, 1.0, 0.2203], ["N", 0.1667, 0.1667, 0.2203], ["N", 0.3333, 0.5, 0.2203], ["N", 0.5, 0.8333, 0.2203], ["N", 0.5, 0.3333, 0.2203], ["N", 0.6667, 0.6667, 0.2203], ["N", 0.8333, 1.0, 0.2203], ["N", 0.6667, 0.1667, 0.2203], ["N", 0.8333, 0.5, 0.2203], ["N", 0.0, 0.8333, 0.2203], ["N", 1.0, 0.3333, 0.2203], ["H", 0.3333, 1.0, 0.2406], ["H", 0.1667, 0.1667, 0.2406], ["H", 0.3333, 0.5, 0.2406], ["H", 0.5, 0.8333, 0.2406], ["H", 0.6667, 0.6667, 0.2406], ["H", 0.6667, 0.1667, 0.2406], ["H", 0.8333, 0.5, 0.2406], ["H", 0.0, 0.8333, 0.2406], ["H", 1.0, 0.3333, 0.2406], ["O", 0.9676, 0.3844, 0.887], ["Si", 0.0138, 0.03, 0.6263], ["Si", 0.1237, 0.8822, 0.822], ["Si", 0.561, 0.8426, 0.8885], ["Si", 0.8394, 0.4861, 0.6058], ["O", 0.7979, 0.1386, 0.5993], ["O", 0.4648, 0.5424, 0.8442], ["O", 0.2762, 0.0238, 0.8345], ["Si", 0.287, 0.14, 0.8565], ["O", 0.876, 0.5335, 0.8597], ["O", 0.9975, 0.0426, 0.5951], ["Ba", 0.6296, 0.1971, 0.6516], ["O", 0.3327, 0.4986, 0.89], ["O", 0.7961, 0.2688, 0.846], ["Si", 0.774, 0.676, 0.6984], ["Ba", 0.1957, 0.0128, 0.9288], ["Ba", 0.8082, 0.0261, 0.7063], ["O", 0.9134, 0.0442, 0.6469], ["O", 0.6261, 0.9596, 0.6395], ["Si", 0.5011, 0.3157, 0.9535], ["O", 0.1344, 0.1963, 0.7049], ["O", 0.5715, 0.4739, 0.8837], ["O", 0.6396, 0.3101, 0.9631], ["O", 0.5057, 0.8391, 0.9196], ["O", 0.4468, 0.2037, 0.8696], ["Ba", 0.3688, 0.7616, 0.6468], ["O", 0.8492, 0.4773, 0.6391], ["O", 0.3594, 0.688, 0.9623], ["O", 0.2858, 0.2655, 0.8391], ["O", 0.1742, 0.7655, 0.7012], ["O", 0.0017, 0.1698, 0.9212], ["Si", 0.3639, 0.4193, 0.8225], ["O", 0.4326, 0.2488, 0.6499], ["Ba", 0.0604, 0.3749, 0.7707], ["O", 0.6879, 0.9908, 0.7975], ["O", 0.2722, 0.9806, 0.6376], ["O", 0.086, 0.5311, 0.73], ["O", 0.3614, 0.362, 0.7352], ["Si", 0.5016, 0.8274, 0.9524], ["O", 0.2894, 0.6101, 0.6909], ["Ba", 0.2042, 0.6001, 0.8509], ["O", 0.8636, 0.6734, 0.9629], ["Si", 0.319, 0.1501, 0.6289], ["Ba", 0.1704, 0.4936, 0.9272], ["Ba", 0.7056, 0.7126, 0.6316], ["O", 0.6476, 0.6755, 0.6817], ["O", 0.6944, 0.3513, 0.5971], ["O", 0.8676, 0.1648, 0.965], ["O", 0.0188, 0.5143, 0.6784], ["Si", 0.4811, 0.5534, 0.8767], ["O", 0.1445, 0.8187, 0.9644], ["O", 0.3596, 0.1795, 0.9648], ["Si", 0.8416, 0.3816, 0.8698], ["Si", 0.0048, 0.6814, 0.9514], ["O", 0.7224, 0.5463, 0.7184], ["O", 0.3314, 0.51, 0.6385], ["O", 0.4846, 0.2764, 0.9209], ["Ba", 0.0302, 0.3225, 0.6335], ["O", 0.2037, 0.3683, 0.5954], ["O", 0.5998, 0.7152, 0.885], ["O", 0.6982, 0.325, 0.8906], ["O", 0.8843, 0.4686, 0.7746], ["Ba", 0.9768, 0.1601, 0.8715], ["Si", 0.6583, 0.9885, 0.6081], ["Ba", 0.8833, 0.7356, 0.8811], ["Si", 0.1516, 0.6073, 0.7023], ["O", 0.1431, 0.3101, 0.9637], ["O", 0.1627, 0.8203, 0.5951], ["O", 0.1725, 0.1496, 0.6359], ["O", 0.605, 0.8934, 0.747], ["O", 0.9763, 0.4799, 0.5959], ["O", 0.0047, 0.8767, 0.6307], ["Si", 0.5501, 0.3225, 0.891], ["Si", 0.9605, 0.5951, 0.6605], ["O", 0.701, 0.9919, 0.8836], ["O", 0.8783, 0.6643, 0.6739], ["O", 0.5594, 0.0958, 0.7665], ["O", 0.84, 0.6292, 0.5973], ["O", 0.1337, 0.918, 0.7901], ["Si", 0.6669, 0.0306, 0.7673], ["Ba", 0.3895, 0.4315, 0.685], ["O", 0.0947, 0.7112, 0.643], ["O", 0.1285, 0.17, 0.7596], ["O", 0.0239, 0.7119, 0.9197], ["O", 0.1708, 0.0792, 0.8791], ["Ba", 0.9116, 0.9595, 0.7883], ["O", 0.5029, 0.971, 0.9623], ["Si", 0.1323, 0.847, 0.6242], ["O", 0.3499, 0.1657, 0.5977], ["Ba", 0.9935, 0.7079, 0.7528], ["O", 0.132, 0.7447, 0.8275], ["O", 0.017, 0.0308, 0.9638], ["O", 0.5213, 0.9901, 0.596], ["Ba", 0.425, 0.9513, 0.7233], ["O", 0.8192, 0.1455, 0.7541], ["Ba", 0.7399, 0.3301, 0.7351], ["Si", 0.3439, 0.5082, 0.6066], ["O", 0.6418, 0.8322, 0.9631], ["O", 0.4662, 0.4158, 0.7999], ["O", 0.4891, 0.5172, 0.5968], ["Ba", 0.3529, 0.1558, 0.7811], ["O", 0.6726, 0.8587, 0.5954], ["O", 0.879, 0.8256, 0.712], ["O", 0.2761, 0.0906, 0.7291], ["O", 0.7879, 0.7058, 0.7783], ["Ba", 0.5743, 0.0389, 0.837], ["Ba", 0.5605, 0.6172, 0.7578], ["Ba", 0.7088, 0.1525, 0.928], ["O", 0.0095, 0.5401, 0.9617], ["Ba", 0.7731, 0.5214, 0.811], ["O", 0.3387, 0.6469, 0.5962], ["Ba", 0.1169, 0.967, 0.6876], ["Si", 0.221, 0.2072, 0.7323], ["O", 0.2406, 0.4474, 0.8132], ["Si", 0.0062, 0.1648, 0.953], ["O", 0.9891, 0.8833, 0.8352], ["O", 0.6365, 0.1215, 0.6972], ["O", 0.5039, 0.4575, 0.962], ["O", 0.4405, 0.8161, 0.8675]]}, "structure_after_r2scan": {"lattice_angstrom": [[9.567, 5.524, 0.0], [-9.567, 5.524, 0.0], [0.0, 0.0, 50.069]], "sites_fractional": [["Ga", 0.9992, 0.4979, 0.5597], ["Ga", 0.1642, 0.8324, 0.5599], ["Ga", 0.9976, 0.0046, 0.5599], ["Ga", 0.168, 0.3338, 0.5594], ["Ga", 0.3335, 0.6676, 0.5597], ["Ga", 0.3322, 0.1661, 0.5621], ["Ga", 0.4984, 0.5004, 0.5604], ["Ga", 0.6648, 0.8345, 0.5591], ["Ga", 0.4972, 0.9984, 0.5601], ["Ga", 0.6642, 0.3308, 0.5603], ["Ga", 0.8331, 0.6641, 0.5602], ["Ga", 0.8265, 0.1623, 0.5622], ["N", 0.1649, 0.6656, 0.5477], ["N", 0.331, 0.9997, 0.5482], ["N", 0.1685, 0.1674, 0.5477], ["N", 0.3335, 0.5009, 0.5464], ["N", 0.4975, 0.8323, 0.5466], ["N", 0.4983, 0.333, 0.5485], ["N", 0.6672, 0.6669, 0.5483], ["N", 0.8309, 0.0015, 0.5469], ["N", 0.6644, 0.1662, 0.5475], ["N", 0.8324, 0.4986, 0.5468], ["N", 0.9971, 0.8349, 0.5484], ["N", 0.9961, 0.3282, 0.5487], ["Ga", 0.1667, 0.6664, 0.5086], ["Ga", 0.3335, 0.0005, 0.5089], ["Ga", 0.1677, 0.167, 0.5087], ["Ga", 0.3336, 0.5004, 0.5081], ["Ga", 0.4995, 0.8332, 0.5082], ["Ga", 0.4996, 0.3331, 0.5091], ["Ga", 0.6667, 0.6666, 0.5088], ["Ga", 0.8331, 0.0009, 0.5084], ["Ga", 0.6669, 0.1667, 0.5087], ["Ga", 0.833, 0.4996, 0.5083], ["Ga", 0.9994, 0.8337, 0.5088], ["Ga", 0.9988, 0.3318, 0.509], ["N", 0.0, 0.5, 0.4957], ["N", 0.1667, 0.8333, 0.4957], ["N", 0.0, 0.0, 0.4957], ["N", 0.1667, 0.3333, 0.4957], ["N", 0.3333, 0.6667, 0.4957], ["N", 0.3333, 0.1667, 0.4957], ["N", 0.5, 0.5, 0.4957], ["N", 0.6667, 0.8333, 0.4957], ["N", 0.5, 0.0, 0.4957], ["N", 0.6667, 0.3333, 0.4957], ["N", 0.8333, 0.6667, 0.4957], ["N", 0.8333, 0.1667, 0.4957], ["Ga", 0.0, 0.5, 0.4566], ["Ga", 0.1667, 0.8333, 0.4566], ["Ga", 0.0, 0.0, 0.4566], ["Ga", 0.1667, 0.3333, 0.4566], ["Ga", 0.3333, 0.6667, 0.4566], ["Ga", 0.3333, 0.1667, 0.4566], ["Ga", 0.5, 0.5, 0.4566], ["Ga", 0.6667, 0.8333, 0.4566], ["Ga", 0.5, 0.0, 0.4566], ["Ga", 0.6667, 0.3333, 0.4566], ["Ga", 0.8333, 0.6667, 0.4566], ["Ga", 0.8333, 0.1667, 0.4566], ["N", 0.1667, 0.6667, 0.4438], ["N", 0.3333, 1.0, 0.4438], ["N", 0.1667, 0.1667, 0.4438], ["N", 0.3333, 0.5, 0.4438], ["N", 0.5, 0.8333, 0.4438], ["N", 0.5, 0.3333, 0.4438], ["N", 0.6667, 0.6667, 0.4438], ["N", 0.8333, 1.0, 0.4438], ["N", 0.6667, 0.1667, 0.4438], ["N", 0.8333, 0.5, 0.4438], ["N", 0.0, 0.8333, 0.4438], ["N", 1.0, 0.3333, 0.4438], ["Ga", 0.1667, 0.6667, 0.4048], ["Ga", 0.3333, 1.0, 0.4048], ["Ga", 0.1667, 0.1667, 0.4048], ["Ga", 0.3333, 0.5, 0.4048], ["Ga", 0.5, 0.8333, 0.4048], ["Ga", 0.5, 0.3333, 0.4048], ["Ga", 0.6667, 0.6667, 0.4048], ["Ga", 0.8333, 1.0, 0.4048], ["Ga", 0.6667, 0.1667, 0.4048], ["Ga", 0.8333, 0.5, 0.4048], ["Ga", 0.0, 0.8333, 0.4048], ["Ga", 1.0, 0.3333, 0.4048], ["N", 0.0, 0.5, 0.392], ["N", 0.1667, 0.8333, 0.392], ["N", 0.0, 0.0, 0.392], ["N", 0.1667, 0.3333, 0.392], ["N", 0.3333, 0.6667, 0.392], ["N", 0.3333, 0.1667, 0.392], ["N", 0.5, 0.5, 0.392], ["N", 0.6667, 0.8333, 0.392], ["N", 0.5, 0.0, 0.392], ["N", 0.6667, 0.3333, 0.392], ["N", 0.8333, 0.6667, 0.392], ["N", 0.8333, 0.1667, 0.392], ["Ga", 0.0, 0.5, 0.3529], ["Ga", 0.1667, 0.8333, 0.3529], ["Ga", 0.0, 0.0, 0.3529], ["Ga", 0.1667, 0.3333, 0.3529], ["Ga", 0.3333, 0.6667, 0.3529], ["Ga", 0.3333, 0.1667, 0.3529], ["Ga", 0.5, 0.5, 0.3529], ["Ga", 0.6667, 0.8333, 0.3529], ["Ga", 0.5, 0.0, 0.3529], ["Ga", 0.6667, 0.3333, 0.3529], ["Ga", 0.8333, 0.6667, 0.3529], ["Ga", 0.8333, 0.1667, 0.3529], ["N", 0.1667, 0.6667, 0.3401], ["N", 0.3333, 1.0, 0.3401], ["N", 0.1667, 0.1667, 0.3401], ["N", 0.3333, 0.5, 0.3401], ["N", 0.5, 0.8333, 0.3401], ["N", 0.5, 0.3333, 0.3401], ["N", 0.6667, 0.6667, 0.3401], ["N", 0.8333, 1.0, 0.3401], ["N", 0.6667, 0.1667, 0.3401], ["N", 0.8333, 0.5, 0.3401], ["N", 0.0, 0.8333, 0.3401], ["N", 1.0, 0.3333, 0.3401], ["H", 0.3333, 1.0, 0.3197], ["H", 0.1667, 0.1667, 0.3197], ["H", 0.3333, 0.5, 0.3197], ["H", 0.5, 0.8333, 0.3197], ["H", 0.6667, 0.6667, 0.3197], ["H", 0.6667, 0.1667, 0.3197], ["H", 0.8333, 0.5, 0.3197], ["H", 0.0, 0.8333, 0.3197], ["H", 1.0, 0.3333, 0.3197], ["Ga", 0.0017, 0.5039, 0.9989], ["Ga", 0.1672, 0.8334, 0.0008], ["Ga", 0.0018, 0.0005, 0.0002], ["Ga", 0.1678, 0.3337, 0.0004], ["Ga", 0.3361, 0.6693, 0.9999], ["Ga", 0.3357, 0.1683, 0.0014], ["Ga", 0.5025, 0.4984, 0.9984], ["Ga", 0.6672, 0.8338, 0.9996], ["Ga", 0.5013, 0.9985, 0.9997], ["Ga", 0.6679, 0.3335, 0.0004], ["Ga", 0.8354, 0.6676, 0.9989], ["Ga", 0.8368, 0.1668, 0.0018], ["N", 0.1692, 0.6669, 0.0129], ["N", 0.3355, 0.0002, 0.0125], ["N", 0.1688, 0.1677, 0.0133], ["N", 0.3364, 0.501, 0.0115], ["N", 0.5013, 0.8337, 0.0137], ["N", 0.5025, 0.3345, 0.0137], ["N", 0.6678, 0.666, 0.0114], ["N", 0.8343, 0.998, 0.0132], ["N", 0.668, 0.1661, 0.0123], ["N", 0.8341, 0.4998, 0.0124], ["N", 0.0005, 0.8351, 0.0131], ["N", 0.0025, 0.3385, 0.0129], ["Ga", 0.167, 0.6663, 0.0517], ["Ga", 0.3338, 0.9998, 0.0517], ["Ga", 0.1668, 0.1667, 0.052], ["Ga", 0.3343, 0.5004, 0.0512], ["Ga", 0.5002, 0.8334, 0.0519], ["Ga", 0.5006, 0.3341, 0.0521], ["Ga", 0.6669, 0.6664, 0.051], ["Ga", 0.8332, 0.9989, 0.0519], ["Ga", 0.6664, 0.1665, 0.0516], ["Ga", 0.8337, 0.5002, 0.0514], ["Ga", 0.9996, 0.8336, 0.0518], ["Ga", 0.0007, 0.3351, 0.0518], ["N", 0.0, 0.5, 0.0647], ["N", 0.1667, 0.8333, 0.0647], ["N", 0.0, 0.0, 0.0647], ["N", 0.1667, 0.3333, 0.0647], ["N", 0.3333, 0.6667, 0.0647], ["N", 0.3333, 0.1667, 0.0647], ["N", 0.5, 0.5, 0.0647], ["N", 0.6667, 0.8333, 0.0647], ["N", 0.5, 0.0, 0.0647], ["N", 0.6667, 0.3333, 0.0647], ["N", 0.8333, 0.6667, 0.0647], ["N", 0.8333, 0.1667, 0.0647], ["Ga", 0.0, 0.5, 0.1037], ["Ga", 0.1667, 0.8333, 0.1037], ["Ga", 0.0, 0.0, 0.1037], ["Ga", 0.1667, 0.3333, 0.1037], ["Ga", 0.3333, 0.6667, 0.1037], ["Ga", 0.3333, 0.1667, 0.1037], ["Ga", 0.5, 0.5, 0.1037], ["Ga", 0.6667, 0.8333, 0.1037], ["Ga", 0.5, 0.0, 0.1037], ["Ga", 0.6667, 0.3333, 0.1037], ["Ga", 0.8333, 0.6667, 0.1037], ["Ga", 0.8333, 0.1667, 0.1037], ["N", 0.1667, 0.6667, 0.1165], ["N", 0.3333, 1.0, 0.1165], ["N", 0.1667, 0.1667, 0.1165], ["N", 0.3333, 0.5, 0.1165], ["N", 0.5, 0.8333, 0.1165], ["N", 0.5, 0.3333, 0.1165], ["N", 0.6667, 0.6667, 0.1165], ["N", 0.8333, 1.0, 0.1165], ["N", 0.6667, 0.1667, 0.1165], ["N", 0.8333, 0.5, 0.1165], ["N", 0.0, 0.8333, 0.1165], ["N", 1.0, 0.3333, 0.1165], ["Ga", 0.1667, 0.6667, 0.1556], ["Ga", 0.3333, 1.0, 0.1556], ["Ga", 0.1667, 0.1667, 0.1556], ["Ga", 0.3333, 0.5, 0.1556], ["Ga", 0.5, 0.8333, 0.1556], ["Ga", 0.5, 0.3333, 0.1556], ["Ga", 0.6667, 0.6667, 0.1556], ["Ga", 0.8333, 1.0, 0.1556], ["Ga", 0.6667, 0.1667, 0.1556], ["Ga", 0.8333, 0.5, 0.1556], ["Ga", 0.0, 0.8333, 0.1556], ["Ga", 1.0, 0.3333, 0.1556], ["N", 0.0, 0.5, 0.1684], ["N", 0.1667, 0.8333, 0.1684], ["N", 0.0, 0.0, 0.1684], ["N", 0.1667, 0.3333, 0.1684], ["N", 0.3333, 0.6667, 0.1684], ["N", 0.3333, 0.1667, 0.1684], ["N", 0.5, 0.5, 0.1684], ["N", 0.6667, 0.8333, 0.1684], ["N", 0.5, 0.0, 0.1684], ["N", 0.6667, 0.3333, 0.1684], ["N", 0.8333, 0.6667, 0.1684], ["N", 0.8333, 0.1667, 0.1684], ["Ga", 0.0, 0.5, 0.2075], ["Ga", 0.1667, 0.8333, 0.2075], ["Ga", 0.0, 0.0, 0.2075], ["Ga", 0.1667, 0.3333, 0.2075], ["Ga", 0.3333, 0.6667, 0.2075], ["Ga", 0.3333, 0.1667, 0.2075], ["Ga", 0.5, 0.5, 0.2075], ["Ga", 0.6667, 0.8333, 0.2075], ["Ga", 0.5, 0.0, 0.2075], ["Ga", 0.6667, 0.3333, 0.2075], ["Ga", 0.8333, 0.6667, 0.2075], ["Ga", 0.8333, 0.1667, 0.2075], ["N", 0.1667, 0.6667, 0.2203], ["N", 0.3333, 1.0, 0.2203], ["N", 0.1667, 0.1667, 0.2203], ["N", 0.3333, 0.5, 0.2203], ["N", 0.5, 0.8333, 0.2203], ["N", 0.5, 0.3333, 0.2203], ["N", 0.6667, 0.6667, 0.2203], ["N", 0.8333, 1.0, 0.2203], ["N", 0.6667, 0.1667, 0.2203], ["N", 0.8333, 0.5, 0.2203], ["N", 0.0, 0.8333, 0.2203], ["N", 1.0, 0.3333, 0.2203], ["H", 0.3333, 1.0, 0.2406], ["H", 0.1667, 0.1667, 0.2406], ["H", 0.3333, 0.5, 0.2406], ["H", 0.5, 0.8333, 0.2406], ["H", 0.6667, 0.6667, 0.2406], ["H", 0.6667, 0.1667, 0.2406], ["H", 0.8333, 0.5, 0.2406], ["H", 0.0, 0.8333, 0.2406], ["H", 1.0, 0.3333, 0.2406], ["O", 0.9726, 0.4019, 0.8857], ["Si", 0.0026, 0.0303, 0.6263], ["Si", 0.1104, 0.9172, 0.8287], ["Si", 0.5569, 0.8562, 0.8886], ["Si", 0.8295, 0.4872, 0.6061], ["O", 0.7889, 0.1366, 0.5995], ["O", 0.4838, 0.557, 0.8435], ["O", 0.2729, 0.0608, 0.8351], ["Si", 0.2908, 0.1758, 0.858], ["O", 0.8647, 0.5297, 0.8559], ["O", 0.9937, 0.047, 0.595], ["Ba", 0.6187, 0.1953, 0.6512], ["O", 0.3399, 0.5214, 0.8882], ["O", 0.7951, 0.2644, 0.8466], ["Si", 0.7505, 0.6708, 0.6995], ["Ba", 0.1929, 0.0138, 0.9288], ["Ba", 0.8012, 0.0377, 0.7097], ["O", 0.9014, 0.0471, 0.6462], ["O", 0.613, 0.9544, 0.6397], ["Si", 0.5011, 0.3208, 0.9532], ["O", 0.0982, 0.1851, 0.7069], ["O", 0.5821, 0.4999, 0.8862], ["O", 0.6388, 0.3153, 0.9633], ["O", 0.5038, 0.8415, 0.92], ["O", 0.4561, 0.2403, 0.8677], ["Ba", 0.3546, 0.7583, 0.6471], ["O", 0.8344, 0.4788, 0.6393], ["O", 0.3591, 0.6911, 0.9627], ["O", 0.2738, 0.2954, 0.8417], ["O", 0.1476, 0.7605, 0.7048], ["O", 0.9944, 0.1792, 0.9212], ["Si", 0.3612, 0.4409, 0.8232], ["O", 0.4203, 0.2457, 0.651], ["Ba", 0.0449, 0.3778, 0.7736], ["O", 0.658, 0.9893, 0.7989], ["O", 0.2586, 0.9782, 0.6385], ["O", 0.0585, 0.5186, 0.7311], ["O", 0.3269, 0.3554, 0.7366], ["Si", 0.502, 0.8301, 0.9526], ["O", 0.2639, 0.6076, 0.6917], ["Ba", 0.1928, 0.6221, 0.8534], ["O", 0.865, 0.6723, 0.963], ["Si", 0.3068, 0.148, 0.6298], ["Ba", 0.1719, 0.4948, 0.9263], ["Ba", 0.6883, 0.707, 0.633], ["O", 0.618, 0.6547, 0.6827], ["O", 0.687, 0.3501, 0.5972], ["O", 0.8641, 0.1671, 0.9655], ["O", 0.994, 0.5114, 0.6801], ["Si", 0.4906, 0.5749, 0.8761], ["O", 0.1443, 0.8199, 0.9646], ["O", 0.3599, 0.183, 0.9645], ["Si", 0.8408, 0.3859, 0.8686], ["Si", 0.0065, 0.6809, 0.9514], ["O", 0.7094, 0.5506, 0.7214], ["O", 0.3225, 0.5103, 0.6389], ["O", 0.4886, 0.2875, 0.9205], ["Ba", 0.0166, 0.3199, 0.6334], ["O", 0.1948, 0.3693, 0.5957], ["O", 0.6056, 0.7383, 0.8832], ["O", 0.7015, 0.3383, 0.8902], ["O", 0.8704, 0.4753, 0.7771], ["Ba", 0.9676, 0.1585, 0.8705], ["Si", 0.6495, 0.9857, 0.6084], ["Ba", 0.8958, 0.7387, 0.8799], ["Si", 0.1266, 0.603, 0.704], ["O", 0.1405, 0.3131, 0.9638], ["O", 0.1504, 0.8151, 0.5962], ["O", 0.1607, 0.1479, 0.6368], ["O", 0.5846, 0.8993, 0.7479], ["O", 0.9679, 0.4821, 0.5966], ["O", 0.9906, 0.8757, 0.6308], ["Si", 0.5581, 0.3452, 0.8912], ["Si", 0.9411, 0.5941, 0.6615], ["O", 0.6905, 0.0101, 0.8844], ["O", 0.8571, 0.6616, 0.675], ["O", 0.541, 0.1036, 0.7667], ["O", 0.8286, 0.629, 0.5974], ["O", 0.1116, 0.9055, 0.7963], ["Si", 0.6444, 0.0343, 0.7687], ["Ba", 0.3597, 0.4228, 0.6862], ["O", 0.0784, 0.7115, 0.6448], ["O", 0.0982, 0.1616, 0.7617], ["O", 0.0272, 0.7101, 0.9197], ["O", 0.1858, 0.1133, 0.8822], ["Ba", 0.8822, 0.9596, 0.7908], ["O", 0.5051, 0.9742, 0.9628], ["Si", 0.1183, 0.8451, 0.625], ["O", 0.3386, 0.1638, 0.5986], ["Ba", 0.9725, 0.712, 0.7553], ["O", 0.1058, 0.7935, 0.8462], ["O", 0.0145, 0.0349, 0.9633], ["O", 0.513, 0.9877, 0.5961], ["Ba", 0.4101, 0.96, 0.7232], ["O", 0.8014, 0.1486, 0.7571], ["Ba", 0.7419, 0.339, 0.7349], ["Si", 0.3357, 0.5077, 0.607], ["O", 0.6407, 0.8323, 0.9634], ["O", 0.4458, 0.4155, 0.7996], ["O", 0.4803, 0.5148, 0.5972], ["Ba", 0.3276, 0.1533, 0.7818], ["O", 0.6666, 0.8575, 0.5957], ["O", 0.8502, 0.8251, 0.7118], ["O", 0.2438, 0.0832, 0.7306], ["O", 0.764, 0.7046, 0.7807], ["Ba", 0.5597, 0.0513, 0.8387], ["Ba", 0.5407, 0.6166, 0.7575], ["Ba", 0.7098, 0.1625, 0.928], ["O", 0.0118, 0.5402, 0.9619], ["Ba", 0.7297, 0.5049, 0.8112], ["O", 0.3342, 0.648, 0.5964], ["Ba", 0.0916, 0.9598, 0.6885], ["Si", 0.1884, 0.1992, 0.7339], ["O", 0.2499, 0.487, 0.8144], ["Si", 0.0025, 0.1692, 0.9528], ["O", 0.9878, 0.9498, 0.8383], ["O", 0.6272, 0.1303, 0.6977], ["O", 0.5018, 0.461, 0.9622], ["O", 0.4316, 0.8297, 0.8688]]}, "definitions": "The barrier for holes is the channel's valence edge less the insulator's, and that for electrons is the insulator's conduction edge less the channel's. By our own rule, the glass's valence edge passes over one filled level for every 20 anions, which in oxides usually puts it 0.2 to 0.7 eV under the highest, and with nitrogen can put it further. Its conduction edge passes over up to as many empty levels that are spread over fewer than ten atoms.", "run_times": ["r²SCAN and HSE06 on the channel's crystal (4 atoms): 11 s on 16 vCPUs (Intel Xeon).", "melt, quench and vibrations of the glass with PET-MAD, 6 runs (105 atoms): 1,019 to 1,570 s each on 4 vCPUs (AMD EPYC, Intel Xeon).", "r²SCAN relaxation of the glass in the DFT code, 6 runs (105 atoms): 133 to 418 s each on 16 vCPUs (AMD EPYC).", "levels of the glass in the DFT code, once with HSE06 and twice with dielectric-dependent PBE0, 6 runs (105 atoms): 228 to 705 s each on 16 vCPUs (AMD EPYC, Intel Xeon).", "melt and quench of the insulator on the channel with PET-MAD, 10 runs (287 atoms): 777 to 1,509 s each on 16 vCPUs (AMD EPYC, Intel Xeon).", "r²SCAN relaxation of the stack in the DFT code, 10 runs (377 atoms): 373 to 1,423 s each on 16 vCPUs (AMD EPYC, Intel Xeon)."]}